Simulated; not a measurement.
{"property": "hyperfine couplings of a paramagnetic defect, as ESR and ENDOR would see them", "host": "bixbyite In₂O₃", "formula": "In2O3", "defect": "Mg on a site of In next to a vacancy of In", "symbol": "Mg_In–v_In", "charge": -1, "spin_S": "1/2", "lies_on": "site 1 of In's 2 kinds (6 O at a mean 2.18 Å in the crystal) and site 2 of In's 2 kinds (6 O at a mean 2.19 Å in the crystal)", "method": "Every coupling is calculated by DFT, and not measured, in the plane-wave PAW program VASP 6.6.1 (a patched build), with the tensors as in Szász, Hornos, Marsman and Gali (Phys. Rev. B 88, 075202). Each is under its method's name: the screened hybrid HSE06; DD-PBE0, an unscreened hybrid with a share of 1/ε∞ = 0.232 of exact exchange (with ε∞ from r²SCAN in our DFT code); the meta-GGA r²SCAN; or the GGA PBEsol. With less exact exchange a trapped carrier tends to spread further. The cell has 160 sites, on r²SCAN's lattice from our DFT code, with the Γ point alone, a cutoff of 405 eV and the PAW files In_d, Mg_pv and O. The starting structure and the spin came from an earlier search over sites, shapes and spins, in r²SCAN and HSE06 in our DFT code. HSE06 relaxed it at that spin, aiming at forces under 0.05 eV/Å. Each method was then made self-consistent at that one structure and spin, from HSE06's orbitals. The contact term includes VASP's perturbative term for the core's polarisation at O, which VASP finds with a GGA's potential in every method. It leaves out the frozen core's polarisation at In and Mg. The calculation is scalar-relativistic, with no spin–orbit coupling, and so has no g shift and no orbital term. It has no vibrations either. Nuclear spins, moments and abundances are from EasySpin's table, after Stone (IAEA INDC(NDS)-0658 and 0650).", "lab_check": "For nuclei other than transition-metal guests' own, the method passed its check against 73 measured couplings of 45 centres: HSE06's median error in a coupling's size was 7%, with 65 within 30%. DD-PBE0's was 7%, r²SCAN's 10% and PBEsol's 19%. HSE06's median error in 16 measured quadrupole couplings' sizes was 8%, and 58 of 71 centres had the point group of their source's model. Signs weren't checked, and many of the measured values were read from abstracts or from others' tables. Another 8 measured centres have no finished calculation.", "known_error": "In tests in HSE06 on a few centres, the largest coupling of the atom with the most spin changed by up to 7% in a cell twice as large (5 centres, in SiC, AlN, Si₃N₄ and HfO₂), by up to 3% with a higher cutoff and finer grids (9 centres), and by under 1% when relaxed further (10). In the first two of those tests, weaker couplings changed by up to 11% and 6%. All of those were at the Γ point. For five more centres in smaller cells of InGaZnO₄, In₂O₃ and ZnO, three of them at a mean-value point, the higher cutoff and finer grids changed none by over 4%. In narrower gaps the spin reaches further, and the errors are larger: for Se⁺ in Si, in PBEsol, 512 sites on a mesh changed the nearest Si's coupling by about 20%, and a weaker one by over a factor of two. Each PAW file was tested on a few small radicals or free ions, against all-electron X2C in PySCF in the same functional, with the coupling's operator by our own code. Each isotope below has VASP's error in a for the worst test with s-like spin, and for the worst with pure p or d spin, whose a comes from polarisation alone, where there was such a test. Those errors are percentages of the all-electron HSE06 value, and a positive one lies on the side away from zero. With p or d spin, much of r²SCAN's and PBEsol's difference from HSE06 in a is this error in the core's treatment, so b and the atoms' spins compare the functionals more fairly. The field gradients weren't tested in that way. Quadrupole couplings of B, Zn, Ga, Ge and In may be somewhat off. Searching 61 defects again, with three times the random moves, found a lower state at 7 of their 183 stable charges (4%).", "definitions": "Couplings are for H = S·A·I, with the state's whole spin S, and include the sign of the isotope's magnetic moment. The isotropic part a is the contact term. The axial part b is half of the dipolar principal value of largest size, so an axial tensor has a + 2b along its axis and a − b across it. At g = 2, 28.0 MHz splits a line by 1 mT. Vzz is the electric field gradient's principal value of largest size, and η is |Vxx − Vyy|/|Vzz|. In the methods other than HSE06, b and Vzz are from the principal values whose axes lie nearest to HSE06's. An atom's spin is the net spin, in electrons, of all the space that is nearer to it than to any other atom, so a vacancy's is shared among its neighbours. The parts by angular momentum are those within its PAW sphere, which misses much of a diffuse orbital and can take in some of a neighbour's. Places are in Å from the defect's middle. They and the axes are in the Cartesian frame of the primitive cell below. A small v is a vacancy.", "structure_in_HSE06": {"in_words": "One Mg lies on a 6-fold site of In, with 6 O at 2.05 to 2.52 Å. A 6-fold site of In is empty, 3.98 Å from the Mg. Of the host's other atoms, these have drawn together: O–O from 2.96 to 1.31 Å. Of the host's other atoms, these have drawn apart: O–In from 2.23 to 3.14 Å and O–In from 2.23 to 3.16 Å.", "atoms_as_element_x_y_z_spin": ["Mg 1.49 -0.05 -1.31 0.00", "O 0.30 0.48 0.84 0.52", "O 0.30 -0.39 1.83 0.44", "O 2.76 -0.93 -2.67 0.00", "O 0.03 -1.30 -2.18 0.00", "O 0.42 1.43 -2.41 0.00", "O 2.42 -1.38 0.07 0.00", "O 2.69 1.39 -0.25 0.02", "O -2.70 1.61 -0.01 0.01", "O -2.72 -1.50 2.63 0.01", "O -2.41 1.53 3.08 0.00", "O -2.42 -1.43 -0.45 0.00"]}, "spin_on_all_atoms_by_element": {"HSE06": {"In": 0.0, "Mg": 0.0, "O": 1.0}, "DD-PBE0": {"In": 0.0, "Mg": 0.0, "O": 1.0}, "r²SCAN": {"In": -0.01, "Mg": 0.0, "O": 1.01}, "PBEsol": {"In": 0.0, "Mg": 0.0, "O": 1.0}}, "isotopes": {"²⁵Mg": {"I": "5/2", "γ/2π_MHz/T": -2.608, "Q_barn": 0.199, "natural_abundance_percent": 10.0, "tests_on_radicals": {"with s-like spin": {"all_electron_a_in_HSE06_MHz": -177, "VASP's_error_percent": {"HSE06": 0, "r²SCAN": -6, "PBEsol": 0}}, "VASP's_error_in_b_in_HSE06_percent": 1}}, "¹⁷O": {"I": "5/2", "γ/2π_MHz/T": -5.774, "Q_barn": -0.0256, "natural_abundance_percent": 0.038, "tests_on_radicals": {"with s-like spin": {"all_electron_a_in_HSE06_MHz": -275, "VASP's_error_percent": {"HSE06": 3, "r²SCAN": 15, "PBEsol": 6}}, "with pure p spin": {"all_electron_a_in_HSE06_MHz": -58.8, "VASP's_error_percent": {"HSE06": 5, "r²SCAN": 69, "PBEsol": 19}}, "VASP's_error_in_b_in_HSE06_percent": 2}}, "¹¹⁵In": {"I": "9/2", "γ/2π_MHz/T": 9.386, "Q_barn": 0.77, "natural_abundance_percent": 95.71, "tests_on_radicals": {"with s-like spin": {"all_electron_a_in_HSE06_MHz": 3007, "VASP's_error_percent": {"HSE06": -3, "r²SCAN": 0, "PBEsol": 1}}, "with pure p spin": {"all_electron_a_in_HSE06_MHz": -489, "VASP's_error_percent": {"HSE06": -3, "r²SCAN": 2, "PBEsol": -2}}, "VASP's_error_in_b_in_HSE06_percent": 0}}}, "about_the_shells": "No symmetry was imposed on the runs. The approximate point group has those of the crystal's operations that keep the nearby atoms within 0.07 Å (0.2 Å in a flexible network, if its bonds match), and the main spins and their couplings within 15%, in HSE06 or on a mesh if one was run. Spins and tensors are averaged over it, since the supercell and its k-point often have less symmetry than the defect. Where they split like nuclei by more than that, the group found is too low. A shell is the nuclei of one element that lie about as far from the defect's middle and whose principal values match within about 5% of the largest, by symmetry or by chance. Its values are their mean, and its place, neighbours and axis are those of one of them. Only the defect's own atoms, those with the most spin and the most strongly coupled are given, and none that lies nearly as close to the defect's image in the next cell. The values are for one frozen structure, whose spin can be gathered on fewer atoms than ESR finds. A real centre that hops or tunnels between like distortions shows their average, and one on another of the host's sites may differ.", "approximate_point_group": "C1", "shells": [{"nucleus": "²⁵Mg", "count": 1, "role": "the defect's own", "place_Å": "1.49 -0.05 -1.31", "from_the_nearest_atom_with_the_most_spin_Å": 2.52, "neighbours": "5 O at 2.05 to 2.15 Å", "spin_on_each_atom": {"HSE06": 0.0, "DD-PBE0": 0.0, "r²SCAN": 0.0, "PBEsol": 0.0}, "isotropic_a_MHz": {"HSE06": 0.46, "DD-PBE0": 0.45, "r²SCAN": 0.46, "PBEsol": 0.41}, "axial_b_MHz": {"HSE06": -0.2, "DD-PBE0": -0.2, "r²SCAN": -0.19, "PBEsol": -0.18}, "principal_values_in_HSE06_MHz": [0.67, 0.66, 0.06], "axis_of_b_in_HSE06": "-0.43 0.14 0.89", "quadrupole_coupling_eQVzz/h_MHz": {"HSE06": 8.02, "DD-PBE0": 7.97, "r²SCAN": 7.61, "PBEsol": 7.3}, "η_in_HSE06": 0.4}, {"nucleus": "¹⁷O", "count": 1, "role": "the one with the most spin in HSE06", "place_Å": "0.30 0.48 0.84", "neighbours": "1 O at 1.31 Å and 1 In at 2.47 Å", "spin_on_each_atom": {"HSE06": 0.518, "DD-PBE0": 0.516, "r²SCAN": 0.503, "PBEsol": 0.479}, "spin_in_its_sphere_in_HSE06": {"s": 0.009, "p": 0.431}, "isotropic_a_MHz": {"HSE06": -49.6, "DD-PBE0": -47.3, "r²SCAN": -73.5, "PBEsol": -23.7}, "core's_part_of_a_in_HSE06_MHz": 75.3, "axial_b_MHz": {"HSE06": -90.3, "DD-PBE0": -90.0, "r²SCAN": -87.9, "PBEsol": -80.5}, "principal_values_in_HSE06_MHz": [-230, 43.0, 38.4], "axis_of_b_in_HSE06": "1.00 -0.06 -0.04", "quadrupole_coupling_eQVzz/h_MHz": {"HSE06": 14.9, "DD-PBE0": 14.8, "r²SCAN": 14.5, "PBEsol": 13.5}, "η_in_HSE06": 0.92}, {"nucleus": "¹⁷O", "count": 1, "place_Å": "0.30 -0.39 1.83", "from_the_nearest_atom_with_the_most_spin_Å": 1.31, "neighbours": "1 O at 1.31 Å and 2 In at 2.42 to 2.49 Å", "spin_on_each_atom": {"HSE06": 0.445, "DD-PBE0": 0.445, "r²SCAN": 0.439, "PBEsol": 0.428}, "spin_in_its_sphere_in_HSE06": {"s": 0.008, "p": 0.369}, "isotropic_a_MHz": {"HSE06": -46.3, "DD-PBE0": -44.1, "r²SCAN": -66.7, "PBEsol": -23.4}, "core's_part_of_a_in_HSE06_MHz": 65.2, "axial_b_MHz": {"HSE06": -78.4, "DD-PBE0": -78.3, "r²SCAN": -77.0, "PBEsol": -72.1}, "principal_values_in_HSE06_MHz": [-203, 34.8, 29.4], "axis_of_b_in_HSE06": "1.00 -0.04 -0.06", "quadrupole_coupling_eQVzz/h_MHz": {"HSE06": -13.9, "DD-PBE0": -13.9, "r²SCAN": -14.0, "PBEsol": -13.3}, "η_in_HSE06": 0.86}, {"nucleus": "¹¹⁵In", "count": 1, "place_Å": "1.48 2.64 1.04", "from_the_nearest_atom_with_the_most_spin_Å": 2.47, "neighbours": "6 O at 2.11 to 2.47 Å", "spin_on_each_atom": {"HSE06": -0.002, "DD-PBE0": -0.002, "r²SCAN": -0.002, "PBEsol": -0.002}, "spin_in_its_sphere_in_HSE06": {"s": -0.001, "p": -0.001}, "isotropic_a_MHz": {"HSE06": -36.9, "DD-PBE0": -36.2, "r²SCAN": -43.3, "PBEsol": -42.5}, "axial_b_MHz": {"HSE06": -0.42, "DD-PBE0": -0.43, "r²SCAN": -0.46, "PBEsol": -0.37}, "principal_values_in_HSE06_MHz": [-37.7, -36.8, -36.0], "quadrupole_coupling_eQVzz/h_MHz": {"HSE06": 290, "DD-PBE0": 289, "r²SCAN": 274, "PBEsol": 270}, "η_in_HSE06": 0.3}, {"nucleus": "¹¹⁵In", "count": 1, "place_Å": "1.50 -2.56 1.53", "from_the_nearest_atom_with_the_most_spin_Å": 3.33, "neighbours": "6 O at 2.09 to 2.49 Å", "spin_on_each_atom": {"HSE06": -0.001, "DD-PBE0": -0.001, "r²SCAN": -0.001, "PBEsol": 0.0}, "spin_in_its_sphere_in_HSE06": {"s": -0.001, "p": -0.001, "d": 0.001}, "isotropic_a_MHz": {"HSE06": -31.6, "DD-PBE0": -31.3, "r²SCAN": -36.5, "PBEsol": -34.3}, "axial_b_MHz": {"HSE06": 1.07, "DD-PBE0": 1.09, "r²SCAN": 0.81, "PBEsol": 1.18}, "principal_values_in_HSE06_MHz": [-33.2, -32.2, -29.5], "axis_of_b_in_HSE06": "-0.51 0.86 -0.03", "quadrupole_coupling_eQVzz/h_MHz": {"HSE06": 312, "DD-PBE0": 311, "r²SCAN": 294, "PBEsol": 292}, "η_in_HSE06": 0.28}, {"nucleus": "¹¹⁵In", "count": 1, "place_Å": "1.46 0.12 3.89", "from_the_nearest_atom_with_the_most_spin_Å": 3.28, "neighbours": "6 O at 2.14 to 2.42 Å", "spin_on_each_atom": {"HSE06": -0.001, "DD-PBE0": -0.001, "r²SCAN": -0.002, "PBEsol": -0.001}, "spin_in_its_sphere_in_HSE06": {"s": -0.001, "p": -0.001, "d": 0.001}, "isotropic_a_MHz": {"HSE06": -30.6, "DD-PBE0": -30.0, "r²SCAN": -37.9, "PBEsol": -34.0}, "axial_b_MHz": {"HSE06": 0.64, "DD-PBE0": 0.66, "r²SCAN": 0.64, "PBEsol": 0.81}, "principal_values_in_HSE06_MHz": [-31.5, -31.0, -29.3], "axis_of_b_in_HSE06": "-0.04 -0.14 0.99", "quadrupole_coupling_eQVzz/h_MHz": {"HSE06": 207, "DD-PBE0": 207, "r²SCAN": 193, "PBEsol": 191}, "η_in_HSE06": 0.42}, {"nucleus": "¹⁷O", "count": 1, "place_Å": "2.72 -1.29 2.86", "from_the_nearest_atom_with_the_most_spin_Å": 3.61, "neighbours": "4 In at 2.16 to 2.26 Å", "spin_on_each_atom": {"HSE06": 0.016, "DD-PBE0": 0.016, "r²SCAN": 0.02, "PBEsol": 0.024}, "spin_in_its_sphere_in_HSE06": {"s": 0.001, "p": 0.014}, "isotropic_a_MHz": {"HSE06": -5.2, "DD-PBE0": -5.17, "r²SCAN": -6.42, "PBEsol": -5.38}, "core's_part_of_a_in_HSE06_MHz": 2.27, "axial_b_MHz": {"HSE06": -3.01, "DD-PBE0": -3.04, "r²SCAN": -3.65, "PBEsol": -4.07}, "principal_values_in_HSE06_MHz": [-11.2, -2.3, -2.06], "axis_of_b_in_HSE06": "0.92 -0.24 0.33", "quadrupole_coupling_eQVzz/h_MHz": {"HSE06": -1.28, "DD-PBE0": -1.27, "r²SCAN": -1.28, "PBEsol": -1.31}, "η_in_HSE06": 0.44}, {"nucleus": "¹⁷O", "count": 1, "place_Å": "2.69 1.39 -0.25", "from_the_nearest_atom_with_the_most_spin_Å": 2.78, "neighbours": "1 Mg at 2.15 Å and 3 In at 2.17 to 2.20 Å", "spin_on_each_atom": {"HSE06": 0.016, "DD-PBE0": 0.016, "r²SCAN": 0.021, "PBEsol": 0.025}, "spin_in_its_sphere_in_HSE06": {"s": 0.001, "p": 0.014}, "isotropic_a_MHz": {"HSE06": -4.99, "DD-PBE0": -4.93, "r²SCAN": -6.37, "PBEsol": -4.72}, "core's_part_of_a_in_HSE06_MHz": 2.33, "axial_b_MHz": {"HSE06": -3.05, "DD-PBE0": -3.08, "r²SCAN": -3.85, "PBEsol": -4.2}, "principal_values_in_HSE06_MHz": [-11.1, -2.01, -1.87], "axis_of_b_in_HSE06": "0.89 0.22 -0.39", "quadrupole_coupling_eQVzz/h_MHz": {"HSE06": 1.85, "DD-PBE0": 1.86, "r²SCAN": 1.84, "PBEsol": 1.94}, "η_in_HSE06": 0.14}], "agreement_between_methods": {"about": "Each is against HSE06. The overlap is 1 − Σ|s − s′|/Σ(|s| + |s′|) over all atoms, and is 1 where their spins are the same. The counts and the mean are over the shells above that have a principal value of 5 MHz or more in HSE06, and the mean is of the changes' sizes, in the principal value whose axis lies nearest to that of HSE06's largest. DD-PBE0 has nearly HSE06's share of exact exchange in this host, so their agreement is little test.", "DD-PBE0": {"overlap_of_the_atoms'_spins": 1.0, "shells_with_the_same_sign_of_a": "7 of 7", "same_strongest_shell": true, "mean_change_in_the_largest_principal_value_percent": 1}, "r²SCAN": {"overlap_of_the_atoms'_spins": 0.98, "shells_with_the_same_sign_of_a": "7 of 7", "same_strongest_shell": true, "mean_change_in_the_largest_principal_value_percent": 17}, "PBEsol": {"overlap_of_the_atoms'_spins": 0.95, "shells_with_the_same_sign_of_a": "7 of 7", "same_strongest_shell": true, "mean_change_in_the_largest_principal_value_percent": 16}}, "host_crystal": {"space_group": "Ia-3", "primitive_cell_Å": ["5.0785 5.0785 5.0785", "5.0785 -5.0785 -5.0785", "-5.0785 5.0785 -5.0785"], "supercell_matrix": [[-1, 1, 0], [-1, -1, -2], [-1, -2, -1]], "nearest_image_Å": 14.4}, "run_times": ["a rough start in PBEsol or PBEsol+U, an HSE06 relaxation, and the couplings in HSE06 and then in the three other methods, in VASP (159 atoms): 7,836 s on 32 vCPUs (AMD EPYC)."]}